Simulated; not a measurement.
{"formula": "RbPaBr5", "space_group": "C2/c", "property": "refractive index and optical absorption", "method": {"name": "r²SCAN+rVV10 by independent particles, moved to HSE06's gap, without excitons, local fields, phonons or spin–orbit coupling", "program": "dft", "known_error": "We have no test on magnets, and in our tests on 54 other crystals with direct gaps over 1.2 eV, it missed the refractive index measured below the gap by 3% on average."}, "notes": ["Spin–orbit coupling, which is left out, splits a partly filled f shell, and may change the gap and this spectrum markedly.", "The onsets share the error of HSE06's gap. We have no test on such magnets, and in our tests on four magnetic dioxides of actinides HSE06 missed the measured gap by 0.3 eV on average.", "Coordinates of k are in the reciprocal axes of the conventional cell.", "The remaining notes are on the crystal's structure and ground state.", "Few compounds of Pa have been made, so a missing competing phase is likelier than usual.", "A partly filled 5f shell has several states in r²SCAN, and a calculation can end in one that is up to 0.1 eV per atom above the lowest, with another gap and another ranking of the magnetic orders.", "r²SCAN puts the filled 5f levels of protactinium too high and the empty ones too low, so the real gap may be much wider than r²SCAN's, as it was by 1.5 to 2 eV in our tests of three dioxides.", "With spin–orbit coupling a gap in r²SCAN+rVV10 is usually too narrow, so it needn't be nearer the real one than the gap without.", "r²SCAN+rVV10 can choose the wrong magnetic order, or give one to a crystal that really has none."], "caution": "Some of these results are doubtful; see the notes after them.", "values": {"refractive_index_at_long_wavelengths": 1.77, "electronic_permittivity": 3.13, "refractive_index_at_589_nm": 1.8, "refractive_index_at_589_nm_by_polarisation": {"at 19° from c": 1.76, "along b": 1.82, "at 43° from a": 1.82}, "birefringence_at_long_wavelengths": 0.058, "birefringence_at_589_nm": 0.063, "abbe_number": 35, "onset_of_direct_absorption_at_1_per_μm_eV": 4.44, "onset_above_band_gap_eV": 1.22, "onset_of_direct_absorption_at_10_per_μm_eV": 5.82, "direct_absorption_at_589_nm_per_μm": 0, "efficiency_of_an_ideal_solar_cell_0.5_μm_thick_by_direct_absorption_percent": 0.2}, "structure": {"cell": {"a": 12.444, "b": 7.704, "c": 11.69, "beta": 114.33}, "sites": [["Rb", "4e", 0, 0.5031, 0.25], ["Pa", "4a", 0, 0, 0], ["Br", "4e", 0, 0.0378, 0.25], ["Br", "8f", 0.1207, 0.3113, 0.04], ["Br", "8f", 0.2042, 0.1827, 0.6203]], "relaxed_in": "r²SCAN+rVV10", "starting_structure": "a calculated one from the Alexandria database"}, "ground_state": {"method": "r²SCAN+rVV10", "program": "dft", "energy_above_hull_meV_per_atom": 59, "magnetic_order": "antiferromagnetic", "kind_of_order_is_decided_in_this_method": false}, "notes_on_the_results": {"notes": ["Every transition is moved up by 2.15 eV, which makes the least direct gap 3.23 eV, as in HSE06. That is also its band gap, to within 0.02 eV.", "The transition across r²SCAN+rVV10's least direct gap, at the zone-boundary point k = (1, 0, −0.5), is forbidden or nearly so: its Kane energy 2|p|²/m is under 0.01 eV. No transition at that point up to 3.0 eV higher has a mean Kane energy of 1 eV.", "Direct absorption that is under 1 per μm, but can still matter in a thick piece, begins at the least direct gap of 3.23 eV.", "Some polarisation reaches 1 per μm at 4.42 eV, and each has done so by 5.01 eV. But they don't all reach it at once until 5.29 eV.", "Up to 10 eV, the mean ε₂, smoothed by 0.1 eV, has peaks of 4.3 at 8.0 eV and 2.3 at 9.3 eV.", "The shift exceeds the gap that it corrects, so the strength of the absorption near the edge is uncertain. Where that absorption is strong, the index is uncertain too, even at long wavelengths. In a magnet one shift for all transitions is crude, and those within an ion's own shell, which colour many such crystals, are missing. With Pa, spin–orbit coupling could lower the edge by anything from almost nothing to about 1.2 eV, and no value from this spectrum is corrected for that. If p, d or f levels of Pa form a band edge, spin–orbit coupling mixes them, which can brighten a weak or forbidden transition, though not one that parity forbids, and can shrink the spread between polarisations. r²SCAN+rVV10 misplaces the f levels of Pa, so the transitions from or to them are unreliable.", "The remaining notes are on the crystal's structure and ground state.", "The crystal's relaxation moved far from the starting structure.", "The ground state's moments on protactinium are the spins alone, without the orbital moments that spin–orbit coupling brings. The real moments on protactinium, and their order, may be quite different, or they may vanish.", "The magnetic order is undecided, since the lowest states are too close to rank with confidence.", "The gap depends on the order: in r²SCAN+rVV10 and on the same k-points, another state, with a net moment of 1.0 μB per formula unit, has a gap that is 0.11 eV narrower."]}, "run_times": {"this_property": ["HSE06 single point with band energies, 2 runs (14 atoms, 15 k-points, spin-polarised): 15 min (bands at 10 k-points) and 19 min (bands at 7 k-points) on 16 vCPUs (Intel Xeon).", "PBEsol+U single point, 2 runs (14 atoms, 9 k-points, spin-polarised): 35 to 72 s each on 4 vCPUs (Intel Xeon).", "PBEsol+U search for the lowest filling of the orbitals (14 atoms, 9 k-points, spin-polarised, light settings): 1.8 min on 4 vCPUs (Intel Xeon).", "r²SCAN+rVV10 single point with independent-particle optics, 2 runs (14 atoms, 75 k-points, spin-polarised): 2.6 min (1 k-point for the optics, 48 empty bands) and 12 min (111 empty bands, k·p interpolation between the k-points) on 16 vCPUs (Intel Xeon).", "Together these used 13 vCPU-hours."]}}